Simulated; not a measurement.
{"formula": "CdAlBiTe", "space_group": "R3m", "property": "lattice thermal conductivity", "of": {"temperature_K": 600}, "method": {"name": "the phonons' Boltzmann equation with three-phonon, four-phonon and isotope scattering, and wave-like tunnelling between branches, on forces from r²SCAN+rVV10", "program": "The DFT code, phono3py 4.13 and FourPhonon 1.3, with our own scripts for the force constants", "known_error": "In our test of r²SCAN near 300 K on 44 crystals that are bonded in three dimensions, it lay typically 13% above single crystals' measured values and 50% above polycrystals', and one in ten was off by a factor of 2."}, "notes": ["The crystal is taken as perfectly ordered, and any mixing of its elements on one kind of site, as in a solid solution, would usually lower the conductivity, and greatly if their masses differ widely.", "The conductivity is a mean over directions, for the perfect lattice as it is at 0 K, whether or not that survives to this temperature.", "The force constants were fitted to the forces in 150 randomly displaced supercells, with Born charges found by perturbation theory with r²SCAN.", "The strongest bonds set the cubic forces' share, which says little of a loosely held atom.", "The carriers' medians are weighted by the heat that each mode carries, and that of the free path needn't be the product of the other two. These medians follow whichever modes still carry the heat, so more scattering can raise them.", "Branches are counted from the lowest at each wavevector.", "The phonons' mesh has 3,249 wavevectors, and a listed mode's share of the heat is that of all its equivalent wavevectors together. The modes nearest Γ also stand for the longer waves that the mesh misses, so their shares, and those of the lowest frequencies, depend on the mesh. The four-phonon rates are sampled at random, so the lifetime and share of a mode that is scattered mostly that way can be far off.", "Tunnelling between branches is in the conductivity, and is left out of the shares of the heat and of the medians.", "The grains' walls are taken to scatter every phonon. The values by axis within one grain have the bulk crystal's tunnelling.", "Wavevectors q are in the reciprocal axes of the conventional cell.", "The vibrations are calculated without spin–orbit coupling, which can shift them with such heavy atoms.", "The remaining notes are on the crystal's structure and ground state.", "Without spin–orbit coupling, the gap in r²SCAN+rVV10 of a compound of Pb, Bi or Po can be far wider than the real one, as it is in PbTe and Bi₂Te₃.", "With spin–orbit coupling a gap in r²SCAN+rVV10 is usually too narrow, so it needn't be nearer the real one than the gap without."], "structure": {"cell": {"a": 4.523, "c": 22.387}, "sites": [["Cd", "3a", 0, 0, 0], ["Al", "3a", 0, 0, 0.4989], ["Bi", "3a", 0, 0, 0.1271], ["Te", "3a", 0, 0, 0.6175]], "relaxed_in": "r²SCAN+rVV10", "starting_structure": "a calculated one, made by putting other elements into a structure from the Materials Project or the Crystallography Open Database and relaxing it with the learned potential PET-OMat"}, "values": {"conductivity_W_per_m_K": 2.5, "conductivity_by_axis_W_per_m_K": {"a": 2.6, "b": 2.6, "c": 2.3}, "isotopically_pure_conductivity_W_per_m_K": 2.5, "conductivity_in_100_nm_grains_W_per_m_K": 1.6, "conductivity_by_axis_within_one_100_nm_grain_W_per_m_K": {"a": 1.7, "b": 1.7, "c": 1.3}, "frequency_below_which_heat_is_carried_in_100_nm_grains_cm-1": {"50%": 40, "90%": 83}, "percent_of_heat_by_the_lowest_three_branches_in_100_nm_grains": 58, "lattice_thermal_diffusivity_mm2_per_s": 2.0, "isochoric_heat_capacity_MJ_per_m3_K": 1.24, "heat_carriers": {"median_free_path_nm": 36, "median_speed_km_per_s": 1.7, "median_lifetime_ps": 22, "percent_of_heat_capacity_that_carries_half_the_heat": 1.2}, "frequency_below_which_heat_is_carried_cm-1": {"50%": 29, "90%": 66}, "percent_of_heat_by_frequency_cm-1": {"0 to 10": 10, "10 to 20": 23, "20 to 30": 17, "30 to 40": 16, "40 to 50": 12, "50 to 60": 10, "60 to 70": 3, "70 to 80": 2, "80 to 90": 2, "90 to 100": 1, "over 100": 4}, "percent_of_heat_by_branch": {"1": 21, "2": 26, "3": 22, "4": 9, "5": 17, "6": 1, "7 to 12": 3}, "modes_that_carry_the_most_heat": [{"branch": 3, "at": "q = (1/19, 0, 0)", "equivalent_wavevectors": 6, "frequency_cm-1": 16, "speed_km_per_s": 3.5, "lifetime_ps": 99, "percent_of_heat": 4.7}, {"branch": 2, "at": "q = (1/19, 0, 0)", "equivalent_wavevectors": 6, "frequency_cm-1": 8, "speed_km_per_s": 1.8, "lifetime_ps": 340, "percent_of_heat": 4.4}, {"branch": 1, "at": "q = (1/19, 0, 0)", "equivalent_wavevectors": 6, "frequency_cm-1": 8, "speed_km_per_s": 1.8, "lifetime_ps": 220, "percent_of_heat": 2.8}, {"branch": 3, "at": "q = (0, 0, 1/3)", "equivalent_wavevectors": 2, "frequency_cm-1": 18, "speed_km_per_s": 3.7, "lifetime_ps": 89, "percent_of_heat": 2.1}, {"branch": 1, "at": "q = (1/19, 0, 1/3)", "equivalent_wavevectors": 6, "frequency_cm-1": 12, "speed_km_per_s": 1.8, "lifetime_ps": 150, "percent_of_heat": 1.9}, {"branch": 2, "at": "q = (0, 1/19, 1/3)", "equivalent_wavevectors": 6, "frequency_cm-1": 14, "speed_km_per_s": 2.0, "lifetime_ps": 120, "percent_of_heat": 1.9}, {"branch": 3, "at": "q = (1/19, 0, 1/3)", "equivalent_wavevectors": 6, "frequency_cm-1": 22, "speed_km_per_s": 3.2, "lifetime_ps": 44, "percent_of_heat": 1.8}, {"branch": 1, "at": "q = (1/19, 1/19, 1/3)", "equivalent_wavevectors": 12, "frequency_cm-1": 16, "speed_km_per_s": 1.8, "lifetime_ps": 80, "percent_of_heat": 1.6}], "heat_capacity_weighted_anharmonic_linewidth_percent_of_frequency": 3.1, "that_linewidth_without_four_phonon_scattering_percent": 1.5, "cubic_forces_at_classical_thermal_displacements_percent_of_harmonic": 29, "four_phonon_percent_of_heat_carrying_phonons_scattering": 39, "tunnelling_percent_of_conductivity": 2}, "ground_state": {"method": "r²SCAN+rVV10", "program": "dft", "energy_above_hull_meV_per_atom": 12, "magnetic_order": "none"}, "notes_on_the_results": {"notes": ["The conductivity would be 84% higher without four-phonon scattering, and 1% lower in the relaxation-time approximation. The rise without four-phonon scattering is more than those collisions' share suggests, partly since it rests on modes with little other scattering, which are sampled coarsely.", "Our own correction for the longest sound waves, which phono3py's mesh samples poorly, gives 11% of the conductivity.", "Tunnelling isn't calculated again for the mean values without four-phonon scattering, with one isotope of each element and in grains, but is held at 0.06 W/(m K).", "By the fitted force constants, the lowest optical mode at Γ is 30 cm⁻¹, moving the atoms mostly perpendicular to c, with 45% of its kinetic energy on Bi, 28% on Cd and 22% on Te; and the lowest mode of the waves that double the cell, at q = (0, 0, 3/2), is 24 cm⁻¹, moving the atoms mostly perpendicular to c, with 43% of its kinetic energy on Bi, 26% on Te and 26% on Cd. Under 40 cm⁻¹ the fit can be off by tens of cm⁻¹, and can hide a weak instability.", "A separate calculation of its harmonic spectrum, by frozen waves, found no imaginary mode at its own wavevectors."]}, "run_times": {"this_property": ["Drawing of randomly displaced supercells: 1 s on 4 vCPUs (Intel Xeon).", "r²SCAN+rVV10 single point, 154 runs: from 9 s (16 atoms, 3×3×3 k-mesh) to 75 s (28 atoms, 36 k-points) on 16 vCPUs, summing to 53 min.", "r²SCAN DFPT permittivity and Born charges with their ground state (4 atoms, 256 k-points, further k-points of its own for the field's response): 61 s on 16 vCPUs (AMD EPYC).", "phono3py and FourPhonon, phonon Boltzmann transport with three-phonon scattering and randomly sampled four-phonon processes, after a fit of force constants to given forces (4 atoms, 3,249 three-phonon q-points): 2.2 min on 16 vCPUs (AMD EPYC).", "Together these used 15 vCPU-hours."]}}